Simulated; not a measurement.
{"formula": "SrBiF7", "space_group": "P2_1/m", "property": "Seebeck coefficient against doping and temperature", "of": {"carriers": "electrons"}, "method": {"name": "Boltzmann equation at a constant relaxation time, on r²SCAN's bands with spin–orbit coupling", "program": "The DFT code and BoltzTraP2 26.3.1", "known_error": "In our only tests with gaps over 1 eV in r²SCAN, on three oxides and TiCoSb, whose gaps reach 2.2 eV, it fell short of all 14 measured coefficients, typically by a third."}, "notes": ["BoltzTraP2 interpolated the bands from 100 k-points that symmetry leaves distinct, and misses further points near the edges by about 1 meV.", "Each mass is that of one parabolic band with as many electrons and the same conductivity or Seebeck coefficient.", "The values without an axis are for grains of all orientations side by side. In so low a symmetry the axes are the conductivity's principal ones, which are found anew at each doping and temperature.", "While one sign of carrier conducts, the coefficient depends on how the relaxation time changes with energy, and not on its length. The second set of values has scattering in proportion to the density of states, which in doped crystals missed measurements by more, nearly always falling short, and sometimes had the wrong sign.", "The highest power factor is sought among the dopings of 10¹⁷ to 10²¹ per cm³ that give the coefficient the carriers' own sign, and leave the Fermi level within 0.5 eV of the gap.", "Doping only moves the Fermi level in the static crystal's bands, which is crude at 10²¹ per cm³. Phonon drag and polarons are left out, and whether the crystal can be so doped or so heated isn't calculated.", "The remaining notes are on the crystal's structure and ground state.", "The gap of a halide in r²SCAN is typically 25 to 35% too narrow, by our tests."], "structure": {"cell": {"a": 4.922, "b": 7.392, "c": 6.813, "beta": 94.42}, "sites": [["Sr", "2e", 0.0373, 0.25, 0.3135], ["Bi", "2e", 0.4637, 0.25, 0.7824], ["F", "2e", 0.1445, 0.25, 0.9541], ["F", "2e", 0.5956, 0.25, 0.5014], ["F", "2e", 0.6415, 0.25, 0.068], ["F", "4f", 0.1884, 0.0728, 0.6334], ["F", "4f", 0.3121, 0.5202, 0.2051]], "relaxed_in": "r²SCAN", "starting_structure": "a guess, made by putting other elements into another crystal's structure, and relaxing or resizing it with learned potentials"}, "values": {"net_doping_per_cm3": [1e+18, 1e+19, 1e+20, 1e+21], "seebeck_coefficient_microvolt_per_K": {"300 K": [-483, -288, -118, -30], "600 K": [-577, -380, -192, -56], "900 K": [-633, -435, -243, -81]}, "seebeck_coefficient_with_scattering_by_density_of_states_microvolt_per_K": {"300 K": [-426, -234, -75, 4], "600 K": [-516, -319, -135, 1], "900 K": [-569, -371, -179, -16]}, "seebeck_coefficient_by_axis_microvolt_per_K": {"best conducting": {"300 K": [-483, -288, -118, -29], "600 K": [-577, -380, -193, -56], "900 K": [-633, -435, -242, -81]}, "second": {"300 K": [-482, -287, -117, -32], "600 K": [-578, -381, -194, -58], "900 K": [-635, -437, -245, -84]}, "third": {"300 K": [-482, -287, -117, -28], "600 K": [-575, -378, -191, -53], "900 K": [-630, -432, -240, -77]}}, "conductivity_over_relaxation_time_1e18_per_ohm_m_s": {"300 K": [0.028, 0.28, 2.6, 17], "600 K": [0.025, 0.25, 2.4, 15], "900 K": [0.021, 0.21, 2.0, 13]}, "conductivity_over_relaxation_time_by_axis_1e18_per_ohm_m_s": {"best conducting": {"300 K": [0.03, 0.3, 2.8, 18], "600 K": [0.027, 0.26, 2.5, 16], "900 K": [0.022, 0.22, 2.1, 14]}, "second": {"300 K": [0.028, 0.28, 2.6, 18], "600 K": [0.025, 0.25, 2.3, 16], "900 K": [0.021, 0.2, 2.0, 13]}, "third": {"300 K": [0.027, 0.27, 2.5, 15], "600 K": [0.024, 0.24, 2.2, 14], "900 K": [0.019, 0.19, 1.8, 12]}}, "fermi_level_above_the_conduction_band_bottom_eV": {"300 K": [-0.08, -0.02, 0.07, 0.3], "600 K": [-0.22, -0.1, 0.04, 0.28], "900 K": [-0.39, -0.21, -0.02, 0.25]}, "conductivity_mass_in_electron_masses": {"300 K": [0.99, 1.0, 1.1, 1.6], "600 K": [1.1, 1.1, 1.2, 1.8], "900 K": [1.4, 1.4, 1.4, 2.2]}, "seebeck_mass_in_electron_masses": {"300 K": [0.92, 0.92, 0.95, 1.0], "600 K": [0.95, 0.96, 0.97, 0.95], "900 K": [0.98, 0.98, 0.99, 0.94]}, "highest_power_factor_over_relaxation_time_1e10_W_per_m_K2_s": {"300 K": 3.7, "600 K": 9.2, "900 K": 13}, "doping_at_that_power_factor_per_cm3": {"300 K": 8e+19, "600 K": 2e+20, "900 K": 3e+20}, "seebeck_coefficient_at_that_power_factor_microvolt_per_K": {"300 K": -134, "600 K": -149, "900 K": -166}, "gap_of_these_bands_eV": 2.86}, "ground_state": {"method": "r²SCAN", "program": "dft", "energy_above_hull_meV_per_atom": 0, "magnetic_order": "none"}, "notes_on_the_results": {"notes": ["The bands have a gap of 2.86 eV, against a gap of 2.82 eV without spin–orbit coupling.", "Within 0.3 eV of their bottom, the conduction bands have minima at Γ (one valley)."]}, "run_times": {"this_property": ["r²SCAN+SOC single point with band energies, 2 runs (18 atoms, 45 k-points): 25 s (bands at 58 k-points) and 44 s (bands at 66 k-points) on 16 vCPUs (AMD EPYC).", "BoltzTraP2, band interpolation and Boltzmann transport (18 atoms, 20 bands, 100 irreducible k-points): 5 s on 4 vCPUs (Intel Xeon).", "BoltzTraP2, band interpolation and search for valleys (18 atoms, 20 bands, 100 irreducible k-points): 2 s on 4 vCPUs (Intel Xeon).", "Together these used 19 vCPU-minutes."]}}